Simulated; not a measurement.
{"formula": "TiV2Ga", "space_group": "Ama2", "property": "magnetic moments under pressure", "method": {"name": "r²SCAN, from cells of slightly less and more volume with the shape and atoms relaxed, at 0 K", "program": "dft", "known_error": "In our tests of r²SCAN on three strongly magnetic metals, the net moment's fall with pressure was within 12% of the measured one in two of them, but three times too small in YFe₂, and in 29 crystals whose d ln m/d ln V was 1 or more, another meta-GGA found no magnetic order in half, and typically differed by a factor of two in the rest."}, "notes": ["r²SCAN can give V, Cr or Mn moments that are too large, or that the real metal lacks, and may then make it far too soft. In one test, on ten metals in which a third or more of the atoms were of those elements and had at least 1 μB, three bulk moduli were 24 to 43% below the measured ones, and the rest within 18%.", "The remaining notes are on the crystal's structure and ground state.", "r²SCAN can give a metal moments that are too large, or that the real one lacks, and can choose the wrong order."], "caution": "The crystal's structure or ground state is in some doubt; see the notes after the results.", "values": {"log_moment_slope_with_log_volume": 2.35, "hydrostatic_bulk_modulus_GPa": 125}, "structure": {"cell": {"a": 4.871, "b": 6.969, "c": 6.968}, "sites": [["Ti", "4b", 0.25, 0.129, 0], ["V", "4a", 0, 0, 0.3784], ["V", "4b", 0.25, 0.3786, 0.2544], ["Ga", "4b", 0.25, 0.2476, 0.6262]], "relaxed_in": "r²SCAN", "starting_structure": "a calculated one from the Open Quantum Materials Database"}, "ground_state": {"method": "r²SCAN", "program": "dft", "energy_above_hull_meV_per_atom": 44, "magnetic_order": "antiferromagnetic"}, "notes_on_the_results": {"notes": ["With 2% less and more volume (steps of 0.02 in ln V), and the shape and atoms relaxed, in the same magnetic order, the pressure changes by +2.59 and −2.39 GPa, which is a bulk modulus of 125 GPa. Each 1% of volume changes a by 0.28%, b by 0.33% and c by 0.38%.", "The integral of the spin density's size, which is 0.98 μB per atom, changes by −4.84% when squeezed and by +4.58% when stretched, so d ln m/d ln V is 2.35.", "The remaining notes are on the crystal's structure and ground state.", "In its magnetic order, a distortion strains the crystal by up to 1.6% and shifts atoms by up to 0.05 Å, which is averaged out in the structure that is given."]}, "run_times": {"this_property": ["r²SCAN relaxation in a fixed cell, 7 runs (16 atoms, 396 k-points, spin-polarised): from 43 s (3 steps) to 3.7 min (4 steps) on 16 vCPUs, summing to 18 min."]}}